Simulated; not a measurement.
{"step": "SiHF* → SiF* + H*", "face": "NbSi₂(10-12)", "about": "Part of a network of reactions for the thermal atomic layer deposition of NbSi2 on itself. The slab was cut from the crystal at rev-vdW-DF2's lattice (a = 4.810, c = 6.607 Å), and is 7.6 Å thick, with its lowest 52% of atoms held and Si outermost. In rev-vdW-DF2 it had the lowest surface energy, by only 1 to 3%, of 24 endings of 6 low-index faces that aren't polar, each in its smallest cell, at chemical potentials midway between those of the film's equilibria with its two neighbouring solids. In rev-vdW-DF2's tests of this slab with Cl, CO and an adatom, a finer k-mesh than the energies' moved an energy of adsorption by up to 0.006 eV (0.5%), a wider cell (where the site was the same) by 0.01 eV (1.0%), and more held layers by 0.03 eV (2.5%), where the percentages are of those energies' mean size.", "method": "Plane-wave PAW DFT in our DFT code. rev-vdW-DF2 made the structures and vibrations, from starts that learned potentials proposed, and r²SCAN+rVV10, optB88-vdW and RPBE are single points on those structures. optB88-vdW is close kin to rev-vdW-DF2, so their agreement shows little, and RPBE has no dispersion, so it binds large fragments too weakly. A star marks what is adsorbed. Each fragment is alone in its cell on a clean face, where a film that grows is crowded and rough. Energies are electronic, with no zero-point energy unless they say so. The slab is Nb27Si60, with its lowest 45 atoms held, in a cell of 1.53 nm² by 22.5 Å, with a dipole correction. Its k-mesh is 2×2 shifted for structures and 3×3 shifted for energies, which are extrapolated from a Gaussian smearing of 0.2 eV. Each energy had a search for lower electronic states. rev-vdW-DF2's also tested for a magnet, and the other methods have spin only where it found one. Wavenumbers are with the slab held still, so by the reduced mass the stretch of a bond to one of its atoms is too low, by up to about half where that atom is much the lighter. Reactants and products are each at their lowest found, and apart, from runs that aren't among those timed here. Atoms count as bonded within 1.22 times the sum of their covalent radii plus 0.1 Å, and hollows of different stacking aren't told apart.", "search": "The learned potential PET-MAD began 18 scans and 40 guesses with the bonds half made, and refined the lowest, which it also tried at 24 other places. Another learned potential climbed from 32 copies of the lowest tops. DFT tried 4 of the lowest paths, and a lower one may exist. Moves between sites and conformers are taken to be faster than the step. One calculator jumped between all these structures, which is the likely cause of any warning on its trajectory's energy.", "known_errors": ["Against 15 barriers of small molecules on Ru, Rh, Ir and NiAl, derived from measurements (three are those of functionals that match molecular beams, one of them RPBE), the mean absolute error was 0.41 eV (46% of the mean size) in rev-vdW-DF2, 0.50 (55%) in r²SCAN+rVV10, 0.35 (39%) in optB88-vdW and 0.16 (18%) in RPBE. On average rev-vdW-DF2 put the 7 from the gas 0.56 eV (77%) too low, the 5 splittings on the surface 0.29 eV (31%) too low and the 3 recombinations 0.28 eV (22%) too high. In rev-vdW-DF2, 29 differences between them of over 0.2 eV (0.87 on average) were 58% off, and 86% had the right sign. So rev-vdW-DF2 missed our pass mark (0.2 eV and 25%, with differences under 50% off and 85% right in sign). RPBE met it. Trends between faces are barely tested. No measured case had a halogen, a precursor or a large ligand, or was on Mo or a silicide.", "A random 162 steps were searched again on PET-MAD alone, about three times as hard and from another seed. In rev-vdW-DF2 its top was over 0.1 eV lower (about 14% of a typical barrier) in 24, and that much higher in 11. Only 10 of the lower ones were converged saddles that lead to the products, and those were at most 0.5 eV lower.", "As a test of the program alone, VASP made r²SCAN+rVV10 single points on the same structures for 1099 steps of smaller fragments without spin. Its barriers differed from our DFT code's by a mean 0.004 eV (0.6% of their mean size), and by at most 0.03."], "outcome": "The top is a saddle that was converged on DFT's forces, with a negative curvature along its mode. DFT relaxations from its two sides gave the structures before and after it. Those could stop at 0.05 eV/Å, so either may be a shelf and no true minimum.", "top_above_the_reactants_eV": {"rev-vdW-DF2": 0.11, "r²SCAN+rVV10": 0.08, "optB88-vdW": 0.22, "RPBE": 0.05, "range": "0.17 eV, 148% of their mean size (0.14 eV without RPBE)"}, "reaction_energy_eV": {"rev-vdW-DF2": -0.37, "r²SCAN+rVV10": -0.45, "optB88-vdW": -0.26, "RPBE": -0.45, "range": "0.19 eV, 50% of their mean size (0.19 eV without RPBE)", "signs": "agree"}, "rates": {"about": "By transition-state theory, at kT/h over the highest in free energy of the top and the two sides, with no tunnelling, diffusion or count of equivalent paths. Where two fragments meet, a constant is per site, and is to be multiplied by both coverages. The adsorbate's atoms vibrate harmonically on a rigid slab, with imaginary modes and those under 50 cm⁻¹ raised to that, which understates the entropy of what is loosely bound.", "°C": [200, 300, 400], "forward": {"rev-vdW-DF2_zero_point_change_to_the_top_eV": -0.06, "rev-vdW-DF2_prefactor_over_the_top_at_300_°C_per_s": "8.6e+12", "log10_rate_constant_per_s": {"rev-vdW-DF2": [12.4, 12.6, 12.7], "r²SCAN+rVV10": [12.7, 12.8, 12.9], "optB88-vdW": [11.3, 11.6, 11.9], "RPBE": [13.0, 13.1, 13.1], "range": [1.7, 1.5, 1.2], "range_without_RPBE": [1.4, 1.2, 1.0]}}, "backward": {"rev-vdW-DF2_zero_point_change_to_the_top_eV": -0.05, "rev-vdW-DF2_prefactor_over_the_top_at_300_°C_per_s": "8.0e+12", "log10_rate_constant_per_s": {"rev-vdW-DF2": [8.3, 9.2, 9.8], "r²SCAN+rVV10": [7.7, 8.7, 9.3], "optB88-vdW": [8.3, 9.1, 9.7], "RPBE": [8.0, 8.9, 9.5], "range": [0.6, 0.5, 0.5], "range_without_RPBE": [0.6, 0.5, 0.5]}}}, "in_rev-vdW-DF2": {"apart": {"SiHF*": "Si to 2 Nb and 1 Si; H to 1 Nb", "SiF*": "Si to 2 Nb and 3 Si", "H*": "H to 1 Nb and 1 Si"}, "along_the_path": {"before": {"eV_against_the_top_on_the_structures_mesh": -0.02, "parting_Si2–H3_Å": 1.76, "bonded": "Si to 2 Nb and 2 Si; H to 1 Nb"}, "top": {"eV_against_the_top_on_the_structures_mesh": 0.0, "parting_Si2–H3_Å": 1.95, "bonded": "Si to 2 Nb and 2 Si; H to 1 Nb"}, "after": {"eV_against_the_top_on_the_structures_mesh": -0.19, "parting_Si2–H3_Å": 2.78, "bonded": "Si to 2 Nb and 2 Si; H to 1 Nb and 1 Si"}}, "at_the_top": {"bonds_to_the_slab_Å": {"Si2–Si(s)": [2.54, 2.57], "Si2–Nb(s)": [2.54, 2.61], "H3–Nb(s)": [1.89]}, "own_bonds_Å": {"F1–Si2": 1.61}, "bader_charge_e": -0.45, "bader_charges_e": {"F1": -0.86, "Si2": 0.82, "H3": -0.42}, "work_function_eV": {"clean": 4.98, "with_it": 5.09}, "d_band_centre_of_the_bonded_atoms_when_clean_eV": 0.6, "largest_move_of_a_slab_atom_Å": 0.14, "wavenumbers_cm-1": "321i 106 132 154 240 300 687 836 1427", "structure_Å": "F1 0.00 0.00 2.01; Si2 0.26 -0.07 0.42; H3 0.92 -1.90 0.59; Nb(s) -1.45 -0.39 -1.53; Nb(s) 1.59 -1.56 -1.15; Si(s) -0.55 2.12 -0.63; Si(s) 2.43 0.95 -0.40"}}, "notes_on_the_results": {"doubts": ["SiHF* moves an atom of the slab by 1.15 Å, so it doesn't simply lie on the face as that was cut."]}, "run_times": ["a search for a fragment's poses with the learned potential PET-MAD (90 atoms): 134 s on 16 vCPUs (AMD EPYC).", "a search for a step's saddles with the learned potential PET-MAD (90 atoms): 480 s on 16 vCPUs (AMD EPYC).", "rev-vdW-DF2 search for a saddle and its ends in our DFT code, with the learned potential PET-MAD choosing the steps, 2 runs (90 atoms): 221 to 447 s each on 16 vCPUs (AMD EPYC).", "rev-vdW-DF2 relaxation of a slab in our DFT code (87 atoms): 33 s on 16 vCPUs (AMD EPYC).", "rev-vdW-DF2 single point on a slab in our DFT code, with a search for lower electronic states, 3 runs (87 to 90 atoms): 16 to 177 s each on 16 vCPUs (AMD EPYC).", "r²SCAN+rVV10 single point on a slab in our DFT code, with a search for lower electronic states, 2 runs (87 to 90 atoms): 100 to 126 s each on 16 vCPUs (AMD EPYC).", "optB88-vdW single point on a slab in our DFT code, with a search for lower electronic states, 2 runs (87 to 90 atoms): 29 to 36 s each on 16 vCPUs (AMD EPYC).", "RPBE single point on a slab in our DFT code, with a search for lower electronic states, 2 runs (87 to 90 atoms): 25 to 31 s each on 16 vCPUs (AMD EPYC).", "searches for saddles and their ends with a learned potential, and not DFT (90 atoms): 17 s on one shared H100.", "rev-vdW-DF2 force constants of an adsorbate by finite differences in our DFT code (90 atoms): 191 s on 16 vCPUs (AMD EPYC)."]}